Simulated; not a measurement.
{"formula": "K4UNb3O12", "space_group": "Im-3m", "property": "effective masses", "method": {"name": "r²SCAN+U without spin–orbit coupling or phonons, as the bare bands' conductivity masses, averaged over each edge's carriers at 300 K", "program": "The DFT code and BoltzTraP2 26.3.1"}, "notes": ["The distance to the next band is the least at one k-point, among the states within 0.1 eV of the edge.", "The masses are averaged over magnetic domains.", "The moments are held in their order, which a real crystal may have lost at 300 K. Another order, even of nearly the same energy, can halve or double a heavy mass.", "Values are capped at 50 mₑ. A heavier mass is only rough, and the interpolation's noise can make it far too light.", "The calculated cell is nearly 8 copies of a smaller one. That folds the bands, so the next band can be the same one, brought from another wavevector.", "These masses can depend strongly on the U, and with the same U two codes differed by a quarter in one of our tests. Real carriers in such a crystal may hop as small polarons, which are left out.", "In reality an actinide's 5f bands are much changed by spin–orbit coupling and by correlation, which are left out, so the figures for any edge that is made of them are only a rough guide.", "The remaining notes are on the crystal's structure and ground state.", "The ground state's moments on uranium are the spins alone, without the orbital moments that spin–orbit coupling brings. The real moments on uranium, and their order, may be quite different, or they may vanish.", "In our tests on UO₂, CeO₂ and CeF₃, the gap in r²SCAN+U was about 1 to 3 eV too narrow (against the measured gaps in Chen and Kaltsoyannis, J. Phys. Chem. C 126, 11426, 2022; Lukens et al., Chemical Science, 2023; and Itoh et al., Journal of Luminescence, 2009).", "With spin–orbit coupling a gap in r²SCAN+U is usually too narrow, so it needn't be nearer the real one than the gap without.", "r²SCAN+U can choose the wrong magnetic order, or give one to a crystal that really has none."], "caution": "Some of these results are doubtful; see the notes after them.", "structure": {"cell": {"a": 8.155}, "sites": [["K", "8c", 0.25, 0.25, 0.25], ["U", "2a", 0, 0, 0], ["Nb", "6b", 0, 0.5, 0.5], ["O", "12d", 0.25, 0, 0.5], ["O", "12e", 0.2604, 0, 0]], "relaxed_in": "r²SCAN+U (U = 1 eV on uranium)", "starting_structure": "a calculated one from the Alexandria database"}, "values": {"electron_mass_mₑ": 0.75, "electron_density_of_states_mass_mₑ": 2.7, "effective_density_of_conduction_states_at_300_K_per_cm3": 1.1e+20, "distance_to_the_next_conduction_band_of_its_spin_eV": 0.0, "hole_mass_mₑ": "over 50", "hole_density_of_states_mass_mₑ": 20, "effective_density_of_valence_states_at_300_K_per_cm3": 2.2e+21, "distance_to_the_next_valence_band_of_its_spin_eV": 0.87}, "ground_state": {"method": "r²SCAN+U", "program": "dft", "energy_above_hull_meV_per_atom": 33, "magnetic_order": "antiferromagnetic"}, "notes_on_the_results": {"notes": ["Three bands of one spin meet at the conduction bottom, to within 5 meV.", "Holes: 240 mₑ in all directions. Their density-of-states mass, with all bands and valleys, is 19.9 mₑ. At the edge's own wavevector, the next band of its spin lies 0.95 eV lower. Among the states within 0.1 eV of the edge, that vertical distance falls to about 0.87 eV.", "The remaining notes are on the crystal's structure and ground state.", "The spins lie 7.1 Å or more apart and hardly couple, so they would be paramagnetic at all but the lowest temperatures.", "The ground state's band edges weren't searched for again with spin–orbit coupling, so its gap with that may be too wide."], "on_the_method": {"known_error": "We have no test on magnets or on bands as narrow as its holes', whose masses depend strongly on the functional and the U, and whose real carriers often hop as small polarons."}}, "run_times": {"this_property": ["r²SCAN+U single point with band energies, 7 runs (40 atoms, 108 k-points, spin-polarised): from 60 s (bands at 2 k-points) to 9.2 min (bands at 320 k-points) on 16 vCPUs (Intel Xeon), summing to 37 min.", "BoltzTraP2, band interpolation and Boltzmann transport (40 atoms, 14 bands, 657 irreducible k-points): 10 s on 4 vCPUs (AMD EPYC).", "Together these used 9.8 vCPU-hours."]}}